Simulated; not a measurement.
{"series": "A free film of wurtzite (P6₃mc) GaN with (11-20) faces, 10 layers of cations thick, bare", "what_changes": "the strain", "about": "These values are gathered from the members' own records, and the series may have further members that aren't given here. A pair of members is compared in the methods that have both. The methods disagree on it if two put it in opposite orders, each by more than any stated margin, and it's otherwise too close to tell if one is within that margin. Signs are counted likewise. A percentage is null where the mean size is within the margin. Agreement between methods doesn't show that they're right.", "quantities": [{"quantity": "the mean surface energy of its two faces, in J/m²", "methods_and_checks": ["Single points, in VASP unless another code is named, on r²SCAN+rVV10 structures that the learned potential PET-MAD searched, at 0 K with static nuclei. One-shot HSE06 is HSE06's energy and levels on r²SCAN+rVV10's orbitals, without self-consistency. r²SCAN+rVV10's bare surface energies, as means over Wulff shapes, against 17 measured on oxides, nearly all by calorimetry on powders: 28% off on average (our mark is 25%), and 7 are too large in size; the changes between them are 79% off (mark 50%), and 37 of 49 go the right way. This missed our marks. The measurements disagree too: monoclinic ZrO2 has 3.45 J/m² by its heat of solution (Radha et al., 2009), and 1.93 by that of adsorbing water (Drazin and Castro, 2015). r²SCAN+rVV10's shifts of the outer atoms, against 18 from diffraction on TiO2, Al2O3, MgO and ZnO: 64% off on average (our mark is 40%), and 12 are too large in size; 16 of 18 have the right sign. This missed our marks. A search with twice the effort, from another seed, found a lower form, by over 0.02 J/m², in 0 of 40 bare films that keep their phase. The largest gain was 0.00 J/m², or 0% of their mean surface energy. The records give the forms so found, but a film with no such start may have missed as much."], "members": [{"member": "at -2% biaxial strain", "r²SCAN+rVV10": 2.293, "r²SCAN": 2.057, "PBEsol": 1.958, "LDA": 2.157, "one-shot HSE06": 1.975}, {"member": "at its crystal's own lattice", "r²SCAN+rVV10": 2.192, "r²SCAN": 1.963, "PBEsol": 1.864, "LDA": 2.041, "one-shot HSE06": 1.874}, {"member": "at +2% biaxial strain", "r²SCAN+rVV10": 2.065, "r²SCAN": 1.845, "PBEsol": 1.746, "LDA": 1.901, "one-shot HSE06": 1.751}, {"member": "with its lattice free", "r²SCAN+rVV10": 2.191, "r²SCAN": 1.958, "PBEsol": 1.863, "LDA": 2.053, "one-shot HSE06": 1.872}], "agreement": {"margin": 0.02, "all methods": {"on_each_member's_sign": {"agree": 4, "disagree": 0}, "on_each_pair's_order": {"agree": 5, "disagree": 0, "too_close_to_tell": 1}}, "r²SCAN against r²SCAN+rVV10": {"on_each_member's_sign": {"agree": 4, "disagree": 0}, "on_each_pair's_order": {"agree": 5, "disagree": 0, "too_close_to_tell": 1}, "mean_difference": -0.23, "mean_absolute_difference_as_percent_of_the_mean_size": 10.5, "mean_absolute_difference_in_changes_between_members_as_percent_of_their_mean_size": 7.6}, "PBEsol against r²SCAN+rVV10": {"on_each_member's_sign": {"agree": 4, "disagree": 0}, "on_each_pair's_order": {"agree": 5, "disagree": 0, "too_close_to_tell": 1}, "mean_difference": -0.328, "mean_absolute_difference_as_percent_of_the_mean_size": 15.0, "mean_absolute_difference_in_changes_between_members_as_percent_of_their_mean_size": 7.0}, "LDA against r²SCAN+rVV10": {"on_each_member's_sign": {"agree": 4, "disagree": 0}, "on_each_pair's_order": {"agree": 5, "disagree": 0, "too_close_to_tell": 1}, "mean_difference": -0.147, "mean_absolute_difference_as_percent_of_the_mean_size": 6.7, "mean_absolute_difference_in_changes_between_members_as_percent_of_their_mean_size": 14.2}, "one-shot HSE06 against r²SCAN+rVV10": {"on_each_member's_sign": {"agree": 4, "disagree": 0}, "on_each_pair's_order": {"agree": 5, "disagree": 0, "too_close_to_tell": 1}, "mean_difference": -0.317, "mean_absolute_difference_as_percent_of_the_mean_size": 14.5, "mean_absolute_difference_in_changes_between_members_as_percent_of_their_mean_size": 2.2}}}, {"quantity": "the film's energy over the compound's usual crystal, in meV per cation", "methods_and_checks": ["Single points, in VASP unless another code is named, on r²SCAN+rVV10 structures that the learned potential PET-MAD searched, at 0 K with static nuclei. One-shot HSE06 is HSE06's energy and levels on r²SCAN+rVV10's orbitals, without self-consistency. r²SCAN+rVV10's bare surface energies, as means over Wulff shapes, against 17 measured on oxides, nearly all by calorimetry on powders: 28% off on average (our mark is 25%), and 7 are too large in size; the changes between them are 79% off (mark 50%), and 37 of 49 go the right way. This missed our marks. The measurements disagree too: monoclinic ZrO2 has 3.45 J/m² by its heat of solution (Radha et al., 2009), and 1.93 by that of adsorbing water (Drazin and Castro, 2015). r²SCAN+rVV10's shifts of the outer atoms, against 18 from diffraction on TiO2, Al2O3, MgO and ZnO: 64% off on average (our mark is 40%), and 12 are too large in size; 16 of 18 have the right sign. This missed our marks. A search with twice the effort, from another seed, found a lower form, by over 0.02 J/m², in 0 of 40 bare films that keep their phase. The largest gain was 0.00 J/m², or 0% of their mean surface energy. The records give the forms so found, but a film with no such start may have missed as much."], "members": [{"member": "at -2% biaxial strain", "r²SCAN+rVV10": 414.6, "r²SCAN": 379.4, "PBEsol": 356.4, "LDA": 373.3, "one-shot HSE06": 360.3}, {"member": "at its crystal's own lattice", "r²SCAN+rVV10": 391.5, "r²SCAN": 350.7, "PBEsol": 333.0, "LDA": 364.6, "one-shot HSE06": 334.8}, {"member": "at +2% biaxial strain", "r²SCAN+rVV10": 408.2, "r²SCAN": 361.8, "PBEsol": 347.6, "LDA": 395.8, "one-shot HSE06": 350.5}, {"member": "with its lattice free", "r²SCAN+rVV10": 391.5, "r²SCAN": 349.8, "PBEsol": 332.8, "LDA": 366.8, "one-shot HSE06": 334.4}], "agreement": {"margin": 3.0, "all methods": {"on_each_member's_sign": {"agree": 4, "disagree": 0}, "on_each_pair's_order": {"agree": 4, "disagree": 1, "too_close_to_tell": 1}}, "r²SCAN against r²SCAN+rVV10": {"on_each_member's_sign": {"agree": 4, "disagree": 0}, "on_each_pair's_order": {"agree": 5, "disagree": 0, "too_close_to_tell": 1}, "mean_difference": -41.0, "mean_absolute_difference_as_percent_of_the_mean_size": 10.2, "mean_absolute_difference_in_changes_between_members_as_percent_of_their_mean_size": 40.1}, "PBEsol against r²SCAN+rVV10": {"on_each_member's_sign": {"agree": 4, "disagree": 0}, "on_each_pair's_order": {"agree": 5, "disagree": 0, "too_close_to_tell": 1}, "mean_difference": -59.0, "mean_absolute_difference_as_percent_of_the_mean_size": 14.7, "mean_absolute_difference_in_changes_between_members_as_percent_of_their_mean_size": 8.6}, "LDA against r²SCAN+rVV10": {"on_each_member's_sign": {"agree": 4, "disagree": 0}, "on_each_pair's_order": {"agree": 4, "disagree": 1, "too_close_to_tell": 1}, "mean_difference": -26.3, "mean_absolute_difference_as_percent_of_the_mean_size": 6.6, "mean_absolute_difference_in_changes_between_members_as_percent_of_their_mean_size": 103.4}, "one-shot HSE06 against r²SCAN+rVV10": {"on_each_member's_sign": {"agree": 4, "disagree": 0}, "on_each_pair's_order": {"agree": 5, "disagree": 0, "too_close_to_tell": 1}, "mean_difference": -56.5, "mean_absolute_difference_as_percent_of_the_mean_size": 14.1, "mean_absolute_difference_in_changes_between_members_as_percent_of_their_mean_size": 12.3}}}, {"quantity": "the film's gap, in eV", "methods_and_checks": ["Single points, in VASP unless another code is named, on r²SCAN+rVV10 structures that the learned potential PET-MAD searched, at 0 K with static nuclei. One-shot HSE06 is HSE06's energy and levels on r²SCAN+rVV10's orbitals, without self-consistency. The crystals' ionisation energies in HSE06, one-shot or self-consistent, against 9 from photoemission on oxides and GaN: 7% off on average (our mark is 10%), and 3 are too large in size; the changes between them are 71% off (mark 50%), and 24 of 27 go the right way. This missed our marks. A search with twice the effort, from another seed, found a lower form, by over 0.02 J/m², in 0 of 40 bare films that keep their phase. The largest gain was 0.00 J/m², or 0% of their mean surface energy. The records give the forms so found, but a film with no such start may have missed as much. One-shot gaps are wider than self-consistent ones by 10% in TiO2, 32% in CeO2, and within 5% of them in our other compounds that had both."], "members": [{"member": "at -2% biaxial strain", "r²SCAN+rVV10": 2.2, "one-shot HSE06": 3.08}, {"member": "at its crystal's own lattice", "r²SCAN+rVV10": 2.17, "one-shot HSE06": 3.05}, {"member": "at +2% biaxial strain", "r²SCAN+rVV10": 2.02, "one-shot HSE06": 2.91}, {"member": "with its lattice free", "r²SCAN+rVV10": 2.16, "one-shot HSE06": 3.03}], "agreement": {"margin": 0.05, "one-shot HSE06 against r²SCAN+rVV10": {"on_each_member's_sign": {"agree": 4, "disagree": 0}, "on_each_pair's_order": {"agree": 3, "disagree": 0, "too_close_to_tell": 3}, "mean_difference": 0.88, "mean_absolute_difference_as_percent_of_the_mean_size": 41.2, "mean_absolute_difference_in_changes_between_members_as_percent_of_their_mean_size": 10.9}}}, {"quantity": "the crystal's ionisation energy through the film's faces, as their mean, in eV", "methods_and_checks": ["Single points, in VASP unless another code is named, on r²SCAN+rVV10 structures that the learned potential PET-MAD searched, at 0 K with static nuclei. One-shot HSE06 is HSE06's energy and levels on r²SCAN+rVV10's orbitals, without self-consistency. The crystals' ionisation energies in HSE06, one-shot or self-consistent, against 9 from photoemission on oxides and GaN: 7% off on average (our mark is 10%), and 3 are too large in size; the changes between them are 71% off (mark 50%), and 24 of 27 go the right way. This missed our marks. A search with twice the effort, from another seed, found a lower form, by over 0.02 J/m², in 0 of 40 bare films that keep their phase. The largest gain was 0.00 J/m², or 0% of their mean surface energy. The records give the forms so found, but a film with no such start may have missed as much. One-shot gaps are wider than self-consistent ones by 10% in TiO2, 32% in CeO2, and within 5% of them in our other compounds that had both."], "members": [{"member": "at -2% biaxial strain", "r²SCAN+rVV10": 5.96, "one-shot HSE06": 6.52}, {"member": "at its crystal's own lattice", "r²SCAN+rVV10": 6.08, "one-shot HSE06": 6.62}, {"member": "at +2% biaxial strain", "r²SCAN+rVV10": 5.99, "one-shot HSE06": 6.53}, {"member": "with its lattice free", "r²SCAN+rVV10": 6.09, "one-shot HSE06": 6.63}], "agreement": {"margin": 0.05, "one-shot HSE06 against r²SCAN+rVV10": {"on_each_member's_sign": {"agree": 4, "disagree": 0}, "on_each_pair's_order": {"agree": 4, "disagree": 0, "too_close_to_tell": 2}, "mean_difference": 0.545, "mean_absolute_difference_as_percent_of_the_mean_size": 9.0, "mean_absolute_difference_in_changes_between_members_as_percent_of_their_mean_size": 12.5}}}, {"quantity": "the mean surface stress, in N/m", "methods_and_checks": ["Single points, in VASP unless another code is named, on r²SCAN+rVV10 structures that the learned potential PET-MAD searched, at 0 K with static nuclei. One-shot HSE06 is HSE06's energy and levels on r²SCAN+rVV10's orbitals, without self-consistency. It hasn't been checked against measurements. A search with twice the effort, from another seed, found a lower form, by over 0.02 J/m², in 0 of 40 bare films that keep their phase. The largest gain was 0.00 J/m², or 0% of their mean surface energy. The records give the forms so found, but a film with no such start may have missed as much."], "members": [{"member": "at -2% biaxial strain", "r²SCAN+rVV10": 0.06}, {"member": "at its crystal's own lattice", "r²SCAN+rVV10": -0.79}, {"member": "at +2% biaxial strain", "r²SCAN+rVV10": -1.55}]}, {"quantity": "the polar shift in the film's middle, as a percentage of the crystal's", "methods_and_checks": ["Single points, in VASP unless another code is named, on r²SCAN+rVV10 structures that the learned potential PET-MAD searched, at 0 K with static nuclei. One-shot HSE06 is HSE06's energy and levels on r²SCAN+rVV10's orbitals, without self-consistency. It hasn't been checked against measurements. A search with twice the effort, from another seed, found a lower form, by over 0.02 J/m², in 0 of 40 bare films that keep their phase. The largest gain was 0.00 J/m², or 0% of their mean surface energy. The records give the forms so found, but a film with no such start may have missed as much."], "members": [{"member": "at -2% biaxial strain", "r²SCAN+rVV10": 100.0}, {"member": "at its crystal's own lattice", "r²SCAN+rVV10": 100.0}, {"member": "at +2% biaxial strain", "r²SCAN+rVV10": 100.0}, {"member": "with its lattice free", "r²SCAN+rVV10": 100.0}]}]}